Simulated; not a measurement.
{"formula": "TmBi2O4Cl", "space_group": "P4/mmm", "property": "large polarons", "method": {"name": "r²SCAN, by Fröhlich's model and Feynman's solution of it, from the band masses, the Born charges and the vibrations at Γ", "program": "our DFT code", "known_error": "In our tests on six simple semiconductors and halides, the electrons' coupling lay within 20% of the value that follows from measurements in five (listed by Devreese, arXiv:cond-mat/0004497) and was half of it in CuCl (whose measured phonon we took from memory), and holes, edges of d or f bands and compounds of Pb, Bi or Po weren't tested; none of those tests used our PAW files with 4f in the core."}, "notes": ["Spin–orbit coupling is left out. Where an edge is made of the levels of Bi, other than s levels, it can change that carrier's mass severalfold, and the other values change with the mass.", "With 4f held in the core, the band edges are those of the other electrons, and the real crystal may have a 4f level between them.", "Masses are in electron masses, at the polar phonons' energy from each band edge, and α is the Fröhlich coupling. The model leaves out short-range forces, which can trap a carrier whatever its α.", "The remaining notes are on the crystal's structure and ground state.", "Tm is calculated as trivalent, with its 4f electrons held in the core, so their moment and levels are left out. Its PAW file is pslibrary's, regenerated with an added f projector that was set by agreement with VASP.", "Tm's empty 4f level may really lie below the conduction band, and narrow the gap.", "The gap in r²SCAN is typically 20 to 30% too narrow, by our tests.", "With spin–orbit coupling a gap in r²SCAN is usually too narrow, so it needn't be nearer the real one than the gap without.", "The ground state's values with spin–orbit coupling are our DFT code's without it, plus the changes that VASP finds in r²SCAN, since our DFT code can't add it with our PAW files that hold 4f electrons in the core."], "caution": "The crystal's structure or ground state is in some doubt; see the notes after the results.", "values": {"electron_frohlich_coupling": 1.44, "electron_polaron_binding_meV": 70, "electron_polaron_mass_m_e": 0.37, "hole_frohlich_coupling": 2.82, "hole_polaron_binding_meV": 141, "hole_polaron_mass_m_e": 1.9, "mean_longitudinal_polar_phonon_meV": 48}, "structure": {"cell": {"a": 3.83, "c": 8.946}, "sites": [["Tm", "1a", 0, 0, 0], ["Bi", "2h", 0.5, 0.5, 0.2756], ["O", "4i", 0, 0.5, 0.1502], ["Cl", "1b", 0, 0, 0.5]], "relaxed_in": "r²SCAN", "starting_structure": "a measured one from the Crystallography Open Database"}, "ground_state": {"method": "r²SCAN", "program": "our DFT code", "energy_above_hull_meV_per_atom": 0, "magnetic_order_without_4f_moments": "none"}, "notes_on_the_results": {"notes": ["ε∞ is 5.05 and ε₀ is 23.0, and 1/ε∞ − 1/ε₀, as a mean over directions, is 0.154. The longitudinal polar modes that screen most lie between 17 and 70 meV. One mean stands for them only roughly.", "Electrons, at Γ: the conductivity mass is 0.28, and α uses ⟨√m⟩² = 0.29. Summed over the polar modes, α is 1.44, and with a mean phonon of 48 meV the length √(ħ/2mω) is 16.7 Å. The polaron is bound by 70.0 meV, and its mass is 0.37.", "Holes, at R: the conductivity mass is 0.95, and α uses ⟨√m⟩² = 1.1. Summed over the polar modes, α is 2.82, and with a mean phonon of 48 meV the length √(ħ/2mω) is 8.5 Å. The polaron is bound by 141 meV, and its mass is 1.9. With the band's anisotropy, the coupling is taken to add to the polaron's mass as α = 3.30 would in a round band. By direction and band, the masses run from about 0.50 to 3.6 or more, so one mass stands for them only roughly.", "The remaining notes are on the crystal's structure and ground state.", "The ground state's band edges weren't searched for again with spin–orbit coupling, so its gap with that may be too wide."]}, "run_times": {"this_property": ["Our DFT code, r²SCAN DFPT Γ-point phonons, permittivity and Born charges with their ground state (8 atoms, 100 k-points, 400-point k-mesh for the field's response in a reduced basis, 1,176-point k-mesh for the sum of the electric susceptibility): 3.1 min on 16 vCPUs (Intel Xeon).", "Our DFT code, r²SCAN single point with band energies, 4 runs (8 atoms, 72 k-points): from 7 s (bands at 7 k-points) to 14 s (bands at 56 k-points) on 4 vCPUs (Intel Xeon), summing to 45 s.", "Together these used 52 vCPU-minutes."]}}